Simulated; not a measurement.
{"formula": "BaSrAl4O8", "space_group": "P-31m", "property": "relaxed structure and formation energy", "method": {"name": "r²SCAN", "program": "dft", "known_error": "On oxides and halides in our tests, it missed measured formation enthalpies by 0.07 eV per atom and volumes by 1% on average. Its competing phases and elements may have used any of our builds. Put on one zero, their energies agreed within 0.13 meV per atom in nine of ten, but about one magnetic run in fifty ended in another state."}, "notes": ["A learned potential took the relaxation's first steps, and DFT finished it. No distortion of lower symmetry was looked for, except any that an order of spins or orbitals brings, so the crystal may be unstable against one.", "The hull is built from a list of measured and predicted phases of these elements, in the same method. Most of those were relaxed by a learned potential and then loosely by DFT, which in a few left the potential's cell as it was.", "A label such as O1 counts that element's sites, in the structure's order.", "The formation energy is relative to bcc Ba, fcc Sr (ferromagnetic in r²SCAN, unlike the real metal; the moments lower that metal by about 8 meV per Sr atom), fcc Al and O₂ molecules.", "The gap in r²SCAN is typically 20 to 30% too narrow, by our tests."], "structure": {"cell": {"a": 5.27, "c": 7.903}, "sites": [["Ba", "1a", 0, 0, 0], ["Sr", "1b", 0, 0, 0.5], ["Al", "4h", "1/3", "2/3", 0.2212], ["O", "2c", "1/3", "2/3", 0], ["O", "6k", 0.3629, 0, 0.2871]], "relaxed_in": "r²SCAN", "before_relaxation": {"source": "a calculated one from the Open Quantum Materials Database", "space_group": "P-31m", "cell": {"a": 5.265, "c": 7.88}, "sites": [["Ba", "1a", 0, 0, 0], ["Sr", "1b", 0, 0, 0.5], ["Al", "4h", "1/3", "2/3", 0.2229], ["O", "2c", "1/3", "2/3", 0], ["O", "6k", 0.3606, 0, 0.2897]]}}, "values": {"formation_energy_eV_per_atom": -3.328, "energy_above_hull_meV_per_atom": 10, "cohesive_energy_eV_per_atom": 6.25, "band_gap_eV": 5.22, "gap_is_direct": true, "least_direct_gap_eV": 5.22, "density_g_per_cm3": 4.03, "volume_Å3_per_atom": 13.58, "magnetic_order": "none", "dimensions_of_bonding": 3, "is_polar": false, "nearest_neighbours_Å": {"Al–O": 1.75, "Sr–O": 2.55, "Ba–O": 2.97}, "neighbours": {"Ba": "12 O (6 at 2.97 and 6 at 3.04 Å) [BaO₁₂ cuboctahedron]", "Sr": "6 O at 2.55 Å [SrO₆ octahedron, angles 81 to 99°]", "Al": "4 O (1 at 1.75 and 3 at 1.76 Å) [AlO₄ tetrahedron]", "O1": "2 Al at 1.75 Å (180° apart) and 3 Ba at 3.04 Å", "O2": "2 Al at 1.76 Å (119° apart), 1 Sr at 2.55 Å and 1 Ba at 2.97 Å"}, "shortest_distances_of_other_pairs_Å": {"Al–Al": 3.04, "Ba–Al": 3.51, "Sr–Al": 3.76, "Ba–Sr": 3.95}, "lowest_mixture_of_other_formulas": [{"formula": "BaAl2O4", "space_group": "P6_3", "share_of_atoms": 0.5, "formation_energy_eV_per_atom": -3.326, "structure_is_from": "the Materials Project"}, {"formula": "SrAl2O4", "space_group": "P2_1", "share_of_atoms": 0.5, "formation_energy_eV_per_atom": -3.323, "structure_is_from": "the Materials Project"}], "energy_above_that_mixture_meV_per_atom": -4}, "notes_on_the_results": {"notes": ["Through its 12 O, Ba shares faces with 2 Sr, and edges with 6 Ba and 12 Al. Through its 6 O, Sr shares faces with 2 Ba, and corners with 12 Al. Through its 4 O, Al shares edges with 3 Ba, and corners with 3 Sr and 4 Al (Al–O–Al 119 to 180°).", "The crystal lies 10 meV per atom above another structure of this formula, one from OQMD in space group Imm2. That structure has a formation energy of −3.338 eV per atom and 13.8 Å³ per atom, and is listed with 14 atoms in its primitive cell. On its own mesh of k-points, that structure's gap is 5.1 eV in r²SCAN.", "No moments survive from a start with parallel spins.", "The band gap is direct, at Γ."]}, "run_times": {"relaxation_and_ground_state": ["The learned potential PET-MAD, first guess at the structure, which DFT may not use (14 atoms): 12 s on 4 vCPUs (AMD EPYC).", "r²SCAN single point, 2 runs (14 atoms): 11 s (48 k-points, spin-polarised) and 12 s (245 k-points) on 4 vCPUs (AMD EPYC).", "r²SCAN relaxation (14 atoms, 48 k-points, 6 steps): 11 s on 4 vCPUs (AMD EPYC).", "r²SCAN single point with band energies, 2 runs (14 atoms, 48 k-points): 8 s (bands at 9 k-points) and 14 s (bands at 54 k-points) on 4 vCPUs (AMD EPYC).", "Together these used 4.5 vCPU-minutes."]}}